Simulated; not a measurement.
{"formula": "SrCoGe3", "space_group": "Cmmm", "property": "relaxed structure and formation energy", "method": {"name": "r²SCAN", "program": "dft", "known_error": "On magnetic metals in our tests, it missed measured formation enthalpies by 0.08 eV per atom and volumes by 2% on average. Its competing phases and elements may have used any of our builds. Put on one zero, their energies agreed within 0.13 meV per atom in nine of ten, but about one magnetic run in fifty ended in another state."}, "notes": ["A learned potential took the relaxation's first steps, and DFT finished it. No distortion of lower symmetry was looked for, except any that an order of spins or orbitals brings, so the crystal may be unstable against one.", "The hull is built from a list of measured and predicted phases of these elements, in the same method. Most of those were relaxed by a learned potential and then loosely by DFT, which in a few left the potential's cell as it was.", "In our tests the cohesive energies of 22 transition metals missed by 0.4 eV per atom on average, and a compound carries its elements' errors in proportion.", "The states at the Fermi level are averaged over about 0.1 eV.", "A label such as Ge1 counts that element's sites, in the structure's order.", "The formation energy is relative to fcc Sr (ferromagnetic in r²SCAN, unlike the real metal; the moments lower that metal by about 8 meV per Sr atom), ferromagnetic fcc Co (lower in r²SCAN than its usual form) and diamond Ge.", "r²SCAN puts the magnetic metals Cr, Fe and Co too low in energy beside many of their compounds, so one that has been made can seem unstable, most of all where that element is among its competing phases. In our tests, the formation energies of CoSb, Co₂P, Zr₂Co, HfCo₂, FeGe, FeSi and Cr₃Si lay about 0.1 to 0.2 eV per atom above measured ones, but those of Pt's alloys with Cr or Fe (CrPt₃, FePt, FePt₃ and Fe₃Pt) lay about as far below.", "r²SCAN can give a metal moments that are too large, or that the real one lacks, and can choose the wrong order."], "values": {"formation_energy_eV_per_atom": -0.296, "energy_above_hull_meV_per_atom": 89, "cohesive_energy_eV_per_atom": 3.93, "band_gap_eV": 0.0, "states_at_fermi_level_per_eV_per_atom": 0.47, "unenhanced_sommerfeld_coefficient_mJ_per_K2_per_mol_of_atoms": 1.12, "density_g_per_cm3": 6.11, "volume_Å3_per_atom": 19.8, "magnetic_order": "antiferromagnetic", "kind_of_order_is_decided_in_this_method": true, "net_moment_μB_per_formula_unit": 0.0, "dimensions_of_bonding": 3, "is_polar": false, "nearest_neighbours_Å": {"Co–Ge": 2.34, "Sr–Ge": 3.17}, "neighbours": {"Sr": "10 Ge at 3.17 to 3.35 Å and 4 Co at 3.32 Å", "Co": "5 Ge (2 at 2.34, 1 at 2.37 and 2 at 2.41 Å) and 4 Sr at 3.32 Å", "Ge1": "2 Co at 2.41 Å, 1 Ge at 2.47 Å and 2 Sr at 3.22 Å [4 more Ge at 3.01 Å]", "Ge2": "2 Co at 2.34 Å, 1 Ge at 2.50 Å and 2 Sr at 3.26 Å [4 more Ge at 3.01 Å]", "Ge3": "1 Co at 2.37 Å, 2 Ge at 2.62 Å and 6 Sr (4 at 3.17 and 2 at 3.35 Å)"}, "lowest_mixture_of_other_formulas": [{"formula": "SrGe2", "space_group": "P-3m1", "share_of_atoms": 0.6, "formation_energy_eV_per_atom": -0.572, "structure_is_from": "the Materials Project"}, {"formula": "CoGe", "space_group": "Pnma", "share_of_atoms": 0.4, "formation_energy_eV_per_atom": -0.104, "structure_is_by_analogy": true}], "energy_above_that_mixture_meV_per_atom": 89}, "structure": {"cell": {"a": 4.188, "b": 21.793, "c": 4.338}, "sites": [["Sr", "4i", 0, 0.169, 0], ["Co", "4j", 0, 0.395, 0.5], ["Ge", "4i", 0, 0.4433, 0], ["Ge", "4j", 0, 0.0572, 0.5], ["Ge", "4j", 0, 0.2863, 0.5]], "relaxed_in": "r²SCAN", "before_relaxation": {"source": "a calculated one from the Alexandria database", "space_group": "Cmmm", "cell": {"a": 4.208, "b": 22, "c": 4.349}, "sites": [["Sr", "4i", 0, 0.1688, 0], ["Co", "4j", 0, 0.3946, 0.5], ["Ge", "4i", 0, 0.4433, 0], ["Ge", "4j", 0, 0.0572, 0.5], ["Ge", "4j", 0, 0.2863, 0.5]]}}, "notes_on_the_results": {"notes": ["Another structure of this formula, one built by analogy with a form of SrIrGe₃, in space group I4mm, lies 52 meV per atom below the crystal. That structure has a formation energy of −0.349 eV per atom and 18.8 Å³ per atom, and is listed with 5 atoms in its primitive cell. On its own mesh of k-points, that structure's gap is zero in r²SCAN."]}, "run_times": {"relaxation_and_ground_state": ["The learned potential PET-OMat, first guess at the structure, which DFT may not use (10 atoms): 8 s on 4 vCPUs (AMD EPYC).", "r²SCAN single point, 5 runs (10 atoms): from 12 s (160 k-points, light settings) to 35 s (160 k-points, spin-polarised, light settings) on 4 vCPUs (Intel Xeon), summing to 1.9 min.", "r²SCAN single point, 14 runs (spin-polarised): from 13 s (10 atoms, 288 k-points, light settings) to 82 s (20 atoms, 240 k-points) on 16 vCPUs, summing to 8.8 min.", "r²SCAN relaxation, 3 runs (spin-polarised): from 22 s (10 atoms, 243 k-points, 5 steps) to 71 s (20 atoms, 135 k-points, 5 steps) on 16 vCPUs (Intel Xeon), summing to 2.3 min.", "r²SCAN single point with band energies (20 atoms, 240 k-points, bands at 134 k-points, spin-polarised): 2.0 min on 16 vCPUs (Intel Xeon).", "Together these used 3.6 vCPU-hours."]}}